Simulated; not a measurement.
{"title": "A matched pair for the selective deposition of HfO₂: HfCp(NMe₂)₃, with Hthd as the inhibitor, on W(110) and on Si₃N₄", "precursor": "HfCp(NMe₂)₃ [(cyclopentadienyl)tris(dimethylamido)hafnium]", "inhibitor": "Hthd [2,2,6,6-tetramethyl-3,5-heptanedione (enol)]", "co-reactant": "H₂O [water]", "series": ["Selective deposition: each precursor, after Hthd [2,2,6,6-tetramethyl-3,5-heptanedione (enol)], on two surfaces. The first is bare W(110), and the second is amorphous Si₃N₄ with 4.3 NH₂ and 4.3 NH per nm²", "Selective deposition: HfCp(NMe₂)₃ [(cyclopentadienyl)tris(dimethylamido)hafnium], after each inhibitor, on two surfaces. The first is bare W(110), and the second is amorphous Si₃N₄ with 4.3 NH₂ and 4.3 NH per nm²"], "method": "Plane-wave PAW DFT, on periodic slabs. Learned potentials quenched any glass and proposed the poses and paths, and r²SCAN+rVV10 refined the lowest, so it gives the structures, bond lengths and charges. The other functionals' energies are single points on those structures, with hybrids only where the slab has a gap. A lower pose or path may exist, and only a few sorts of first reaction were searched. On a layer those were up to three sorts at what is left of the surface, and one attack on the inhibitor.", "known_errors": "Such calculations failed our test of whether they predict a measured selectivity. A kinetic rule, which we fixed beforehand, turned their energies into a call of growth on one surface, on the other, or with no selectivity. It was right for 22 of 50 published cases (44%), where always saying “no selectivity” is right for 25. Of the 25 selective cases it got 6 and had 3 backwards, and it called 9 of the other 25 selective. Where all the functionals agreed it was right for 19 of 38. On 24 further cases it got 11, as does that same guess. This tests the slabs, the energies and that rule together, and says nothing of any one energy's accuracy. The simpler comparisons of rates that are given here weren't tested themselves, and neither they nor the methods' agreement should be read as a forecast of whether or where a film grows. Each surface is one small, ideal patch, which is taken to stay as it is. A rate is that of the most reactive site that was found, however scarce, so a face with few such sites can seem as reactive as one with many. Steps, grain boundaries, dirt, later reactions, the precursor's decomposition in the gas and the growth of nuclei are left out, so a ratio of first steps' rates isn't a film's selectivity. This method's transition states missed our check against measurements: r²SCAN+rVV10 put 18 of 19, mostly of small molecules on silicon and metals, lower against the gas than experiments do, and was off by 0.38 eV on average (76% of their mean size, or 3.7 decades in a rate at 250 °C), and rev-vdW-DF2 by 0.30 eV (59%). A second check judged r²SCAN+rVV10's mean errors by pass marks that we fixed beforehand. Its measurements are mostly of small molecules, and its desorptions mostly of weakly bound ones, near 200 K. The 55 free-energy barriers to desorption from metals were 22% off, mostly too high, which passes, but is no better than guessing one value for all (rev-vdW-DF2 was 30% off, mostly too low, and misses). Without Au and Ag r²SCAN+rVV10's error is 32%, which would miss. The 31 on bare oxides and graphite were 18% off, which passes (rev-vdW-DF2 was 29% off, and misses). The 20 prefactors of desorption were 1.5 decades off, mostly too high, which only just passes, but is no better than guessing one value for all. The 16 free-energy barriers to a first reaction on metals were 26% off, mostly too low, which misses (rev-vdW-DF2 was 26% off, mostly too low, and misses). The 14 free-energy barriers to a layer's decomposition on metals were 51% off, mostly too high, which misses, and is no better than guessing one value for all (rev-vdW-DF2 was 50% off, and misses). The worst was four times too high, in a perfect layer that left its fragments no free site, and 3 more layers gave no value. The 10 chances that a precursor reacts at a collision were 4.2 decades off, too high in 8, which misses, and is no better than guessing one value for all (rev-vdW-DF2 was 4.0 decades off, too high in 8, and misses). About half of those references are our estimates from the dose that saturates a face, whereas the calculation is for its best site. The 12 chances that H₂ or CH₄ reacts at a collision with a metal were 1.6 decades off, too high in 12, which passes (rev-vdW-DF2 was 1.0 decades off, too high in 10, and passes). The 43 full layers' densities were 27% off, which misses. On metals the outcome was right for 42 of 43 molecules that react on heating, and 18 of 27 that leave whole, which misses. Another 5 of its slowest cases hadn't ended. No rate was checked for a precursor of Mo, Ru or Hf, on a native oxide, or for any precursor on a layer. The Si₃N₄ slab isn't in its lowest form. The values here count from the slab as it was prepared, unless they say otherwise.", "definitions": "Energies are electronic ones, in eV, with no zero-point term. A binding energy, a top and a reaction energy count from the surface and the molecule apart, and are negative where they lie lower. A reaction's top is its highest saddle, or what stands in for one, and its products may lie higher still. Its barrier is that top above the whole molecule's bound state, as it's given. No barrier was searched between that state and the gas or a path's start, so the desorption barrier is taken as the binding's size. A reaction's values are those of the site where its path was followed, and its product may lie lower at another. A table of the fastest reaction's rates takes each method's own fastest at each temperature. But on a layer each reaction's way in from the gas was followed too, and gives the top where it's the harder step. A layer's loss counts from the intact layer, with any co-reactant apart. It's that of one of the better-held molecules, so a weaker one may go sooner, and the last ones later. A method that has no value for it is given r²SCAN+rVV10's in the fates. Those and the uptakes are a freshly dosed layer's, before any co-reactant. A star marks what is bound to the surface, and ·H a molecule or ligand that has taken up a hydrogen.", "rates": {"about": "Rates are by transition-state theory, from each named method's energies on r²SCAN+rVV10's structures, with a value for each temperature. The spread is the range of the methods' logarithms. rev-vdW-DF2 and optB88-vdW are close kin, so their agreement shows little. Gases are ideal, with their translation, rigid rotation, symmetry number and spin. Calculated vibrations are r²SCAN+rVV10's harmonic ones, of the whole molecule and of the surface's light atoms that it engages. A small imaginary one counts as real, and any under 50 cm⁻¹ is raised to that. Estimated vibrations come from a rule of ours, which turns a gas's rigid motions into soft vibrations and is fitted to calculated ones, so their prefactors are only typical ones. On 919 calculated states, most of them outside that fit, it misses the free energy's thermal part by 12% on average (about 13-fold in a rate at 280 °C), and by far more with bulky ligands, so it's shifted to match a like calculated state where there is one. For a bulky precursor that is bonded or reacting on an insulator's layer, that shift instead comes from fits of ours to how tightly its structure is held, made on about 4,000 calculated states. With each face left out in turn, they miss those states' thermal part by 5% on average (about threefold in a rate at 250 °C). They're less sure in the most crowded states, and at a top that is no saddle. On a conductor's layer the same fits are used, and are less sure, since they were made on insulators. They're corrected there by half of their mean miss on the clean face, for that precursor or else for others. Every site is taken to cover 0.2 nm², to match the calculated one, to ignore its neighbours and to trap each molecule that strikes it while it's empty. Desorption follows from that by detailed balance. “At once” marks a constant over kT/h, about 10¹³ s⁻¹, where this theory fails and no spread is given. A reaction's rate is how fast an unreacted site is converted for good, if that were its only reaction. A product can fall back until its by-product leaves, or until a further step uses it up, which is assumed to take a second. Only the time that a site spends unreacted is counted, so a rate can exceed that step's. A layer's group that leaves as a molecule counts as lost only once it's in the gas. An H atom that splits off an arriving molecule on a metal is assumed not to return. The rate includes the wait for a molecule, so it can't exceed the collisions, and methods that all reach that limit may still differ on the barrier. Tunnelling, other conformers and a weakly bound molecule's free gliding are left out, so the spread isn't the whole error. These are single steps on an ideal face, and not rates of growth.", "celsius": [150, 250, 350], "pressures_Pa": {"inhibitor": 100, "co-reactant": 100}}, "surfaces": {"W(110)": {"is": "bare W(110)", "work_function_eV": {"r²SCAN+rVV10": 4.99}}, "Si₃N₄": {"is": "amorphous Si₃N₄ with 4.3 NH₂ and 4.3 NH per nm²", "note": "This is one patch of 1.2 nm² of one glass, whose sites differ from each other and from other patches'. Its top has tetrahedra that share an edge, which may be unusually reactive.", "slab's_band_edges_from_the_vacuum_eV": {"r²SCAN+rVV10": {"highest_filled": -4.53, "lowest_empty": -0.76}, "HSE06-D3(BJ)": {"highest_filled": -5.15, "lowest_empty": -0.75}}}}, "precursor_on_the_clean_surfaces": {"W(110)": {"cell": "1.13 nm², 64 atoms before the gas, 3×3 k-points and 510 eV", "doubts": ["Some of these results are doubtful; see the notes after them."], "whole_molecule": {"held_by": "3 bonds between its Hf and the face's W, 7 bonds between its C and the face's W and 2 bonds between its N and the face's W", "shortest_distances_Å": {"its Hf to the face's W": 2.91, "its C to the face's W": 2.22, "its N to the face's W": 2.3}, "its_most_stretched_bond": "Hf–C, by 90%", "bader_charge_of_the_bound_molecule_e": -1.34, "binding_energy_eV": {"r²SCAN+rVV10": -4.46, "rev-vdW-DF2": -3.85, "optB88-vdW": -3.6, "spread": "0.86 eV (19%)"}, "vibrations": "calculated", "desorption": {"log10_prefactor_per_second_at_250_C": 22.3, "log10_rate_constant_per_second": {"r²SCAN+rVV10": [-31.5, -21.2, -14.2], "rev-vdW-DF2": [-24.2, -15.3, -9.3], "optB88-vdW": [-21.2, -12.9, -7.2], "spread": [10.3, 8.3, 7.0]}}}, "fastest_reaction_by_r²SCAN+rVV10_at_250_C": {"equation": "HfCp(NMe₂)₃ → C₁₁H₂₂HfN₃* + H*, by C–H scission", "doubts": ["Its top is the highest structure on the lowest way through all that DFT's search calculated, and may be no true saddle.", "Some of these results are doubtful; see the notes after them."], "sort": "scission of one of its C–H bonds", "lengths_at_its_top_Å": {"C–H, parting": 1.48}, "bader_charge_of_the_gas's_atoms_at_its_end_e": -2.16, "vibrations": "calculated", "log10_prefactor_per_second_at_250_C": 12.9, "notes_on_the_results": {"doubts": ["An approximate top stands in for its transition state, so its rate is rough.", "On its path the molecule comes near its periodic image, so the values include that contact."]}}, "other_reactions": [{"equation": "HfCp(NMe₂)₃ → Hf(C₅H₅)(NMe₂)₂* + NMe₂*", "doubts": ["Some of these results are doubtful; see the notes after them."], "notes_on_the_results": {"doubts": ["On its path the molecule comes near its periodic image, so the values include that contact.", "Its reaction energy is that of a lower form of the product, to which no way was calculated."]}}, {"equation": "HfCp(NMe₂)₃ → Hf(NMe₂)₃* + C₅H₅*", "no_result": "DFT followed it, but its top, its product or its rate was unsound, so its values are left out. As calculated it wasn't clearly faster than those that are given, though it might be."}], "notes_on_the_results": {"doubts": ["The bound molecule comes within 2.2 Å of its periodic image, so its energy includes that contact.", "The bound molecule has a bond far longer than in the gas (Hf–C, by 90%), so it's only loosely called whole. Its binding, and the barriers that count from it, are those of a molecule that has already opened or partly come apart."]}}, "Si₃N₄": {"cell": "1.16 nm², 105 atoms before the gas, 1×1 k-points and 510 eV", "doubts": ["Some of these results are doubtful; see the notes after them."], "whole_molecule": {"held_by": "1 hydrogen bond between its N and the face's H", "shortest_distances_Å": {"its N to the face's H": 2.15}, "bader_charge_of_the_bound_molecule_e": 0.0, "binding_energy_eV": {"r²SCAN+rVV10": -1.09, "rev-vdW-DF2": -0.96, "optB88-vdW": -1.28, "HSE06-D3(BJ)": -1.22, "ωB97M-V": -1.21, "spread": "0.32 eV (29%)"}, "vibrations": "calculated", "desorption": {"log10_prefactor_per_second_at_250_C": 19.2, "log10_rate_constant_per_second": {"r²SCAN+rVV10": [9.8, 11.3], "rev-vdW-DF2": [9.1, 11.1, 12.3], "optB88-vdW": [5.3, 8.0, 9.8], "HSE06-D3(BJ)": [6.1, 8.6, 10.3], "ωB97M-V": [6.1, 8.6, 10.3]}}}, "fastest_reaction_by_r²SCAN+rVV10_at_250_C": {"equation": "N–H* + HfCp(NMe₂)₃ → N–Hf(C₅H₅)(NMe₂)₂* + HNMe₂", "sort": "exchange of its NMe₂ with the face's N–H", "lengths_at_its_top_Å": {"N–H, parting": 1.25, "H–N, forming": 1.35, "Hf–N, forming": 2.56}, "reaction_energy_with_the_by_product_in_the_gas_eV": {"r²SCAN+rVV10": -0.83, "rev-vdW-DF2": -0.72, "optB88-vdW": -0.96, "HSE06-D3(BJ)": -1.06, "ωB97M-V": -1.0, "spread": "0.34 eV (41%)"}, "desorption_barrier_of_the_by_product_eV": {"r²SCAN+rVV10": 0.34, "rev-vdW-DF2": 0.2, "optB88-vdW": 0.33, "HSE06-D3(BJ)": 0.26, "ωB97M-V": 0.4, "spread": "0.20 eV (59%)"}, "vibrations": "calculated", "log10_prefactor_per_second_at_250_C": 11.1}, "other_reactions": [{"equation": "N–H* + HfCp(NMe₂)₃ → N–Hf(NMe₂)₃* + CpH", "doubts": ["Some of these results are doubtful; see the notes after them."], "r²SCAN+rVV10": {"reaction_energy_with_the_by_product_in_the_gas_eV": -0.12}, "notes_on_the_results": {"doubts": ["On its path the molecule comes near its periodic image, so the values include that contact."]}}, {"equation": "HfCp(NMe₂)₃ → HfC₁₁H₂₃N₃*, with new covalent bonds", "no_result": "DFT followed it, but its top, its product or its rate was unsound, so its values are left out. As calculated it wasn't clearly faster than those that are given, though it might be."}], "notes_on_the_results": {"doubts": ["The search for poses also met a reacted state at about -1.5 eV in r²SCAN+rVV10, below the bound molecule and every product on the surface that is given. No path to it is given, so the molecule may be held more firmly than these values and rates suggest."]}}}, "inhibitor_on_the_clean_surfaces": {"W(110)": {"cell": "1.48 nm², 84 atoms before the gas, 3×3 k-points and 540 eV", "whole_molecule": {"held_by": "2 bonds between its O and the face's W and 5 bonds between its C and the face's W", "shortest_distances_Å": {"its O to the face's W": 2.0, "its C to the face's W": 2.2}, "its_most_stretched_bond": "C–O, by 18%", "bader_charge_of_the_bound_molecule_e": -1.43, "binding_energy_eV": {"r²SCAN+rVV10": -3.15, "rev-vdW-DF2": -2.68, "optB88-vdW": -2.64, "spread": "0.51 eV (16%)"}, "vibrations": "calculated", "desorption": {"log10_prefactor_per_second_at_250_C": 20.6, "log10_rate_constant_per_second": {"r²SCAN+rVV10": [-17.7, -10.4, -5.4], "rev-vdW-DF2": [-12.2, -5.9, -1.7], "optB88-vdW": [-11.6, -5.4, -1.3], "spread": [6.1, 5.0]}}}, "fastest_reaction_by_r²SCAN+rVV10_at_250_C": {"equation": "Hthd → C₁₁H₁₉O₂* + H*, in which further bonds part too", "sort": "scission of one of its C–H bonds", "lengths_at_its_top_Å": {"C–H, parting": 1.53}, "bader_charge_of_the_gas's_atoms_at_its_end_e": -2.15, "reaction_energy_eV": {"r²SCAN+rVV10": -3.73, "rev-vdW-DF2": -3.18, "optB88-vdW": -3.09, "spread": "0.64 eV (17%)"}, "vibrations": "calculated", "log10_prefactor_per_second_at_250_C": 12.9, "notes_on_the_results": {"doubts": ["Bonds other than its own changed too, and the energies include that."]}}, "other_reactions": [{"equation": "Hthd → thd* + H*, by O–H scission", "doubts": ["Some of these results are doubtful; see the notes after them."], "r²SCAN+rVV10": {"reaction_energy_eV": -4.64}, "notes_on_the_results": {"doubts": ["Its reaction energy is that of a lower form of the product, to which no way was calculated."]}}]}, "Si₃N₄": {"cell": "2.33 nm², 210 atoms before the gas, 1×1 k-points and 540 eV", "whole_molecule": {"held_by": "1 hydrogen bond between its O and the face's H", "shortest_distances_Å": {"its O to the face's H": 2.29}, "bader_charge_of_the_bound_molecule_e": 0.0, "binding_energy_eV": {"r²SCAN+rVV10": -0.86, "rev-vdW-DF2": -0.73, "optB88-vdW": -1.03, "HSE06-D3(BJ)": -0.88, "ωB97M-V": -0.98, "spread": "0.30 eV (35%)"}, "vibrations": "calculated", "desorption": {"log10_prefactor_per_second_at_250_C": 18.0, "log10_rate_constant_per_second": {"r²SCAN+rVV10": [9.2, 10.9, 12.0], "rev-vdW-DF2": [10.8, 12.2, 13.1], "optB88-vdW": [7.2, 9.2, 10.6], "HSE06-D3(BJ)": [8.9, 10.7, 11.8], "ωB97M-V": [7.7, 9.7, 11.0], "spread": [3.6, 3.0, 2.5]}}}, "fastest_reaction_by_r²SCAN+rVV10_at_250_C": {"equation": "NH₂* + Hthd → thd* + NH₃", "doubts": ["Some of these results are doubtful; see the notes after them."], "sort": "condensation of its O–H with the face's N–H group", "lengths_at_its_top_Å": {"O–H, parting": 3.07, "H–N, forming": 1.05, "Si–O, forming": 2.1}, "reaction_energy_with_the_by_product_in_the_gas_eV": {"r²SCAN+rVV10": -0.44, "rev-vdW-DF2": -0.34, "optB88-vdW": -0.61, "HSE06-D3(BJ)": -0.54, "ωB97M-V": -0.63, "spread": "0.29 eV (66%)"}, "vibrations": "calculated", "log10_prefactor_per_second_at_250_C": 11.7, "notes_on_the_results": {"doubts": ["Its saddle is that of one stage of the reaction, and wasn't joined to the reactants and the product, so a higher one may lie on the way."]}}, "other_reactions": [{"equation": "Hthd → thd* + H*, by O–H scission, opening one of the face's Si–N bonds", "r²SCAN+rVV10": {"reaction_energy_eV": -0.59}, "notes_on_the_results": {"doubts": ["At 250 °C its product mostly falls back."]}}]}}, "inhibitor_layers": {"W(110)": {"form": "a layer of C₁₁H₁₉O₂ from Hthd, held by C–W and O–W bonds (Hthd → C₁₁H₁₉O₂* + ½ H₂)", "molecules_in_the_cell": 2, "molecules_per_nm2": 1.3, "height_Å": 5.3, "bonds_to_the_face": {"C–W": {"for_each_molecule": 4.0, "mean_Å": 2.31}, "O–W": {"for_each_molecule": 4.0, "mean_Å": 2.14}}, "share_of_the_face_hidden_from_above": 0.74, "widest_opening_from_above_Å": 3.0, "widest_opening_with_one_missing_Å": 7.1, "energy_of_adding_the_first_eV": {"r²SCAN+rVV10": -3.69, "rev-vdW-DF2": -3.2, "optB88-vdW": -3.24, "spread": "0.49 eV (13%)"}, "loss_by_H₂O": {"equation": "C₁₁H₁₉O₂* + H₂O → Hthd + OH*", "doubts": ["Some of these results are doubtful; see the notes after them."], "note": "In r²SCAN+rVV10 its top is crossed far faster than this, and the rate is set by the escape of what leaves.", "reaction_energy_with_the_by_product_adsorbed_eV": {"r²SCAN+rVV10": -0.15, "rev-vdW-DF2": -0.07, "optB88-vdW": -0.1, "spread": "0.08 eV (53%)"}, "reaction_energy_with_the_by_product_in_the_gas_eV": {"r²SCAN+rVV10": 2.76, "rev-vdW-DF2": 2.33, "optB88-vdW": 2.39, "spread": "0.43 eV (16%)"}, "the_same_with_the_product_settled_to_a_lower_form_which_the_rates_do_not_use_eV": {"r²SCAN+rVV10": 2.34, "rev-vdW-DF2": 2.01, "optB88-vdW": 2.12, "spread": "0.33 eV (14%)"}, "vibrations": "calculated", "notes_on_the_results": {"doubts": ["A stretch of its way has no located saddle, and a higher one may lie there."]}}}, "Si₃N₄": {"form": "a layer of C₁₁H₁₉O₂ from Hthd, held by O–Si bonds, in place of some of the face's NH₂ (Hthd + NH₂* → C₁₁H₁₉O₂* + NH₃)", "molecules_in_the_cell": 2, "molecules_per_nm2": 1.7, "height_Å": 5.0, "bonds_to_the_face": {"O–Si": {"for_each_molecule": 1.0, "mean_Å": 1.68}}, "hydrogen_bonds": {"the face's N–H to its O": {"for_each_molecule": 2.0, "mean_Å": 2.08}}, "share_of_the_face_hidden_from_above": 0.9, "widest_opening_from_above_Å": 1.4, "widest_opening_with_one_missing_Å": 5.1, "face's_protons_left_in_the_cell": {"N–H": 11}, "energy_of_adding_the_first_eV": {"r²SCAN+rVV10": -0.5, "rev-vdW-DF2": -0.41, "optB88-vdW": -0.69, "HSE06-D3(BJ)": -0.6, "ωB97M-V": -0.7, "spread": "0.29 eV (58%)"}, "loss_by_heat": {"equation": "C₁₁H₁₉O₂* + H* → Hthd", "doubts": ["Some of these results are doubtful; see the notes after them."], "reaction_energy_with_the_by_product_in_the_gas_eV": {"r²SCAN+rVV10": 3.96, "rev-vdW-DF2": 3.6, "optB88-vdW": 4.15, "HSE06-D3(BJ)": 4.0, "ωB97M-V": 4.27, "spread": "0.67 eV (17%)"}, "vibrations": "calculated", "log10_rate_per_molecule_per_second": {"r²SCAN+rVV10": [-26.9, -18.2, -12.3], "rev-vdW-DF2": [-22.7, -14.8, -9.4], "optB88-vdW": [-29.2, -20.0, -13.8], "HSE06-D3(BJ)": [-27.4, -18.5, -12.6], "ωB97M-V": [-30.6, -21.2, -14.8], "spread": [7.9, 6.4, 5.4]}, "notes_on_the_results": {"doubts": ["Its energy rises all the way to its products, with no transition state.", "On its path the molecule comes near its periodic image, so the values include that contact."]}}, "loss_by_H₂O": {"equation": "C₁₁H₁₉O₂* + H₂O → Hthd + OH*", "doubts": ["Some of these results are doubtful; see the notes after them."], "reaction_energy_with_the_by_product_in_the_gas_eV": {"r²SCAN+rVV10": 0.04, "rev-vdW-DF2": 0.02, "optB88-vdW": 0.46, "HSE06-D3(BJ)": 0.18, "ωB97M-V": 0.35, "spread": "0.44 eV"}, "vibrations": "calculated", "notes_on_the_results": {"doubts": ["On its path the molecule comes near its periodic image, so the values include that contact."]}}, "notes_on_the_results": {"doubts": ["By r²SCAN+rVV10 this form wouldn't be taken up in 100 s at 100 Pa and then stay for a second, between 100 and 300 °C, so the layer may not form."]}}}, "precursor_on_a_full_layer": {"W(110)": {"cell": "1.48 nm², with 148 atoms in the slab and its layer, 2×2 k-points and a cutoff of 540 eV", "not_searched": ["The clean face's reaction HfCp(NMe₂)₃ → Hf(NMe₂)₃* + C₅H₅* wasn't searched here."], "whole_molecule": {"held_by": "no bond or hydrogen bond, going by distances", "shortest_distances_Å": {"its H to the face's W": 3.06}, "height_of_its_Hf_above_the_undisturbed_layer's_highest_heavy_atom_Å": 2.2, "bader_charge_of_the_bound_molecule_e": -0.01, "binding_energy_eV": {"r²SCAN+rVV10": -0.78, "rev-vdW-DF2": -0.6, "optB88-vdW": -0.93, "spread": "0.33 eV (42%)"}, "vibrations": "estimated", "desorption": {"log10_prefactor_per_second_at_250_C": 19.1, "log10_rate_constant_per_second": {"r²SCAN+rVV10": [11.1, 12.7, "at once"], "rev-vdW-DF2": ["at once", "at once", "at once"], "optB88-vdW": [9.4, 11.3, 12.5]}}}, "fastest_reaction_by_r²SCAN+rVV10_at_250_C": {"equation": "HfCp(NMe₂)₃ → C₁₁H₂₂HfN₃* + H*, by C–H scission", "doubts": ["Some of these results are doubtful; see the notes after them."], "sort": "scission of one of its C–H bonds", "lengths_at_its_top_Å": {"C–H, parting": 1.83}, "reaction_energy_eV": {"r²SCAN+rVV10": -0.03, "rev-vdW-DF2": 0.13, "optB88-vdW": -0.15, "spread": "0.28 eV"}, "vibrations": "estimated", "log10_prefactor_per_second_at_250_C": 11.6, "notes_on_the_results": {"doubts": ["By r²SCAN+rVV10 at 250 °C its H could return within a second, so its rate holds only if that H is carried off.", "Its product has a HfC₁₁H₂₂N₃ with no bond to the face or the layer. Whether that would stay wasn't calculated."]}}}, "Si₃N₄": {"note": "These take the layer as given, though r²SCAN+rVV10 doesn't show it to stay at 150 or 250 or 350 °C.", "cell": "1.16 nm², with 163 atoms in the slab and its layer, 1×1 k-points and a cutoff of 540 eV", "not_searched": ["The clean face's reaction HfCp(NMe₂)₃ → HfC₁₁H₂₃N₃*, with new covalent bonds wasn't searched here.", "The clean face's reaction N–H* + HfCp(NMe₂)₃ → N–Hf(NMe₂)₃* + CpH wasn't searched here."], "whole_molecule": {"held_by": "no bond or hydrogen bond, going by distances", "shortest_distances_Å": {"its H to an inhibitor's H": 2.06}, "height_of_its_Hf_above_the_undisturbed_layer's_highest_heavy_atom_Å": 2.6, "bader_charge_of_the_bound_molecule_e": 0.01, "binding_energy_eV": {"r²SCAN+rVV10": -0.74, "rev-vdW-DF2": -0.67, "optB88-vdW": -1.02, "HSE06-D3(BJ)": -0.75, "ωB97M-V": -0.86, "spread": "0.35 eV (47%)"}, "vibrations": "estimated", "desorption": {"log10_rate_constant_per_second": {"r²SCAN+rVV10": [11.6, "at once", "at once"], "rev-vdW-DF2": [12.4, "at once", "at once"], "optB88-vdW": [8.3, 10.4, 11.8], "HSE06-D3(BJ)": [11.5, 13.0, "at once"], "ωB97M-V": [10.2, 11.9, 13.1], "spread": [null, null]}}}}}, "precursor_on_a_layer_with_one_molecule_missing": {"W(110)": {"cell": "1.48 nm², with 116 atoms in the slab and its layer, 2×2 k-points and a cutoff of 540 eV", "not_searched": ["No further reaction was searched, since in the learned potential the precursor reacts freely with the face itself."], "whole_molecule": {"held_by": "bonding of its Hf to the face's W and bonding of its N to the face's W", "shortest_distances_Å": {"its N to the face's W": 2.27, "its Hf to the face's W": 3.01}, "height_of_its_Hf_above_the_undisturbed_layer's_highest_heavy_atom_Å": -1.6, "bader_charge_of_the_bound_molecule_e": -0.41, "binding_energy_eV": {"r²SCAN+rVV10": -2.82, "rev-vdW-DF2": -2.23, "optB88-vdW": -2.28, "spread": "0.59 eV (21%)"}, "vibrations": "estimated", "desorption": {"log10_prefactor_per_second_at_250_C": 24.6, "log10_rate_constant_per_second": {"r²SCAN+rVV10": [-8.6, -2.2, 2.1], "rev-vdW-DF2": [-1.6, 3.5, 6.8], "optB88-vdW": [-2.1, 3.0, 6.5], "spread": [7.0, 5.7, 4.7]}}}, "fastest_reaction_by_r²SCAN+rVV10_at_250_C": {"equation": "HfCp(NMe₂)₃ → C₁₁H₂₂HfN₃* + H*, by C–H scission", "sort": "scission of one of its C–H bonds", "lengths_at_its_top_Å": {"C–H, parting": 1.48}, "reaction_energy_eV": {"rev-vdW-DF2": -2.99, "optB88-vdW": -2.93}, "vibrations": "estimated", "log10_prefactor_per_second_at_250_C": 13.3}}, "Si₃N₄": {"note": "These take the layer as given, though r²SCAN+rVV10 doesn't show it to stay at 150 or 250 or 350 °C.", "cell": "1.16 nm², with 134 atoms in the slab and its layer, 1×1 k-points and a cutoff of 540 eV", "not_searched": ["The clean face's reaction HfCp(NMe₂)₃ → HfC₁₁H₂₃N₃*, with new covalent bonds wasn't searched here.", "The clean face's reaction N–H* + HfCp(NMe₂)₃ → N–Hf(NMe₂)₃* + CpH wasn't searched here."], "whole_molecule": {"held_by": "no bond or hydrogen bond, going by distances", "shortest_distances_Å": {"its C to an inhibitor's H": 2.56}, "height_of_its_Hf_above_the_undisturbed_layer's_highest_heavy_atom_Å": 0.4, "bader_charge_of_the_bound_molecule_e": 0.0, "binding_energy_eV": {"r²SCAN+rVV10": -0.94, "rev-vdW-DF2": -0.82, "optB88-vdW": -1.21, "HSE06-D3(BJ)": -0.98}, "vibrations": "estimated", "desorption": {"log10_prefactor_per_second_at_250_C": 19.1, "log10_rate_constant_per_second": {"r²SCAN+rVV10": [9.3, 11.2, 12.4], "rev-vdW-DF2": [10.6, 12.3, "at once"], "optB88-vdW": [6.0, 8.5, 10.2], "HSE06-D3(BJ)": [8.7, 10.7, 12.0], "ωB97M-V": [7.7, 9.9, 11.3], "spread": [4.6, 3.8, null]}}}, "fastest_reaction_by_r²SCAN+rVV10_at_250_C": {"equation": "N–H* + HfCp(NMe₂)₃ → N–Hf(C₅H₅)(NMe₂)₂* + HNMe₂", "sort": "exchange of its NMe₂ with the face's N–H", "lengths_at_its_top_Å": {"N–H, parting": 1.29, "H–N, forming": 1.3, "Hf–N, forming": 2.57}, "reaction_energy_with_the_by_product_in_the_gas_eV": {"r²SCAN+rVV10": -0.5, "rev-vdW-DF2": -0.34, "optB88-vdW": -0.72, "HSE06-D3(BJ)": -0.73, "ωB97M-V": -0.75, "spread": "0.41 eV (82%)"}, "desorption_barrier_of_the_by_product_eV": "The products lie under 0.1 eV higher apart than where the path ended, which may be a strained state.", "vibrations": "calculated and estimated", "log10_prefactor_per_second_at_250_C": 10.4, "notes_on_the_results": {"doubts": ["The search met a form of the layer that lies 0.19 eV below the one that it was given, and its energies count from that."]}}, "notes_on_the_results": {"doubts": ["The search met a form of the layer that lies 0.19 eV below the one that it was given, and its energies count from that."]}}}, "comparison": {"about": "These are calculated steps on ideal slabs, and no forecast of whether or where a film grows, even where the methods agree. A rule that we built on such steps called 22 of 50 published cases of selective deposition rightly (44%), where always saying “no selectivity” gets 25. What follows comes from the same states as the rates above. The precursor's uptake is how often an empty site gains it for at least a second. Where the bound molecule stays that long, every collision is assumed to count, less any that a calculated saddle before that state turns back. Otherwise it's the collisions times the chance of its likeliest reaction that leaves its central atom there. It has a range where a product can fall back or carry that atom off, or where the whole molecule, if it ignored its neighbours, would fill most sites but leaves within a second, as the further step that uses that state up takes a second or no time. Where r²SCAN+rVV10 has a by-product leave within that second, its calculated exit is the further step, and gives no range. By our own criterion the inhibitor stays where a lone molecule takes the layer's form within 100 s at 100 Pa, and then can't return to the gas within a second. A form that loses an H to a metal, or an acidic one to a bare metallic nitride's N or a metal's adsorbed O (whose hop to the metal is assumed), stays instead unless it's over 0.2 eV uphill in free energy, with that H adsorbed or gone as H₂ at 0.1 Pa, and always where we lack the H's energy. The layer is then taken to be complete, unless heat removes one of its molecules, or takes one over the top of a scission on a metal (other than a β hydrogen's), within a second, which may only thin it, and the precursor then has no rate. Nor has it where a form that wouldn't last crosses such a top, or loses one of two fragments other than H, sooner than it returns to the gas. Otherwise, where no form stays the surface is taken to be clean, though a few molecules may still break there, and where only another form does, whose layer wasn't calculated, the precursor has no rate. A layer is full by our own cut-off on what a further molecule gains, and a missing molecule's site is as it was before the inhibitor came. Further bonds, cross-links and reactions of a molecule's leftover ligands are left out, and only a few sorts of loss were searched. A form that has given off a by-product is assumed not to return, though on a hydroxylated oxide it might, by taking a neighbouring OH's proton.", "the_inhibitor's_fate": {"W(110)": {"note": "These leave out its decomposition, which has no calculated rate.", "r²SCAN+rVV10": ["stays unless it decomposes", "stays unless it decomposes", "stays unless it decomposes"], "rev-vdW-DF2": ["stays unless it decomposes", "stays unless it decomposes", "stays unless it decomposes"], "optB88-vdW": ["stays unless it decomposes", "stays unless it decomposes", "stays unless it decomposes"]}, "Si₃N₄": {"r²SCAN+rVV10": ["reacts too slowly to stay", "reacts too slowly to stay", "reacts too slowly to stay"], "rev-vdW-DF2": ["reacts too slowly to stay", "reacts too slowly to stay", "reacts too slowly to stay"], "HSE06-D3(BJ)": ["reacts too slowly to stay", "reacts too slowly to stay", "reacts too slowly to stay"], "ωB97M-V": ["reacts too slowly to stay", "reacts too slowly to stay", "reacts too slowly to stay"]}}, "log10_of_the_precursor's_uptake_on_W(110)_over_that_on_Si₃N₄": {"without the inhibitor": {"r²SCAN+rVV10": [2.6, 4.4], "rev-vdW-DF2": [4.7, 5.4, 5.8], "optB88-vdW": [1.1, 2.4, 3.3]}}, "at_250_C": {"without the inhibitor": "By r²SCAN+rVV10, on W(110) the precursor binds by 4.5 eV and stays, and is assumed to be taken up at every collision, which is an upper limit, as any barrier on its way in is left out. On W(110) its bound state already has a bond far longer than in the gas, and so is partly reacted. On Si₃N₄ the precursor is taken up by reacting (N–H* + HfCp(NMe₂)₃ → N–Hf(C₅H₅)(NMe₂)₂* + HNMe₂), at about 10^0 s⁻¹. On Si₃N₄ a reaction whose path wasn't found could be faster. Its calculated uptake is at least tenfold faster on W(110) by all 3 methods. It's over 1 s⁻¹ on both by r²SCAN+rVV10 and optB88-vdW."}}}